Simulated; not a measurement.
{"formula": "BaAgAuSiTe4", "space_group": "C2", "property": "electric field gradients and quadrupole couplings", "method": {"name": "r²SCAN+rVV10", "program": "dft", "known_error": "These runs use's own PAW data, which differ from the ground state's."}, "notes": ["The gradients are for atoms at rest. Vzz is the tensor's principal value of largest size. A coupling is the size of eQVzz/h, for the isotope's tabulated quadrupole moment Q (Stone, IAEA, INDC(NDS)-0833, 2021). A site's number counts its element's sites in the structure's order.", "Spin–orbit coupling is left out, which can move the gradients at and beside Au and Te. In our tests it moved some heavy elements' by next to nothing, and Bi's in Bi₂Se₃ by over half.", "The remaining notes are on the crystal's structure and ground state.", "r²SCAN+rVV10 puts Cu's and Ag's filled d levels too high, so such a compound's gap is typically 0.6 to 1.1 eV too narrow, and can close."], "caution": "Some of these results are doubtful; see the notes after them.", "structure": {"cell": {"a": 10.66, "b": 8.776, "c": 7.334, "beta": 131.82}, "sites": [["Ag", "2a", 0, 0, 0], ["Ba", "2b", 0, 0.6621, 0.5], ["Au", "2a", 0, 0.3273, 0], ["Si", "2b", 0, 0.1592, 0.5], ["Te", "4c", 0.1858, 0.3233, 0.8836], ["Te", "4c", 0.1899, -0.0048, 0.494]], "relaxed_in": "r²SCAN+rVV10", "starting_structure": "a calculated one from the Open Quantum Materials Database"}, "values": {"sites": {"Ag": {"Vzz_1e21_V_per_m2": -13.0, "asymmetry": 0.23}, "Ba": {"Vzz_1e21_V_per_m2": 3.52, "asymmetry": 0.62, "isotope": "137Ba", "quadrupole_coupling_size_MHz": 20.1, "highest_NQR_line_MHz": 10.7}, "Au": {"Vzz_1e21_V_per_m2": -33.2, "asymmetry": 0.14, "Vzz_axis": "towards a neighbouring Te", "isotope": "197Au", "quadrupole_coupling_size_MHz": 439, "highest_NQR_line_MHz": 220}, "Si": {"Vzz_1e21_V_per_m2": -0.83, "asymmetry": 0.47}, "Te1": {"Vzz_1e21_V_per_m2": -41.0, "asymmetry": 0.85}, "Te2": {"Vzz_1e21_V_per_m2": 42.0, "asymmetry": 0.67}}}, "ground_state": {"method": "r²SCAN+rVV10", "program": "dft", "energy_above_hull_meV_per_atom": 33, "magnetic_order": "none"}, "notes_on_the_results": {"notes": ["By Löwdin's projections in the DFT code, Au's d orbitals hold 9.77 electrons, and dxy + dx²−y² − (dxz + dyz)/2 − dz² is +0.14, with z along the axis of Vzz. These counts move charge from anions to cations, so they compare only between sites with like neighbours, and to about 0.03 electron. A positive imbalance makes Vzz more positive, but uneven p orbitals, which aren't counted, often outweigh it.", "The gradient at Au is less sure than the known error says. Those of linear gold(I) were 11 to 38% too small, and those of square-planar gold(III) up to 1.9 mm/s off, most of all where the measured one is near zero.", "Where the asymmetry is near 1, Vzz's sign and axis say little."]}, "run_times": {"this_property": ["r²SCAN+rVV10 single point with electric field gradients (8 atoms, 180 k-points): 96 s on 4 vCPUs (Intel Xeon).", "r²SCAN+rVV10 single point (8 atoms, 180 k-points): 49 s on 4 vCPUs (AMD EPYC).", "Together these used 9.7 vCPU-minutes."]}}